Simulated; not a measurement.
{"formula": "Ag3AsS4", "space_group": "Pmn2_1", "property": "vacancy", "of": {"defect": "S vacancy", "site": ["S", "2a", 0, 0.8132, 0.1485], "charge": 0}, "method": {"name": "r²SCAN supercell, relaxed in a fixed cell", "program": "dft", "known_error": "In 25 pure metals the vacancy's energy was 0.3 eV from the measured one on average and up to 1.1 eV off, and five vacancies other than O's in compounds with a gap were 0.2 to 1.1 eV too low; no alloy or metallic compound was checked, and of magnetic compounds only two oxides, whose O vacancies were 0.3 and 0.9 eV too high."}, "notes": ["It is in a supercell of 64 atoms that repeats every 12.4 Å.", "In the compound the chemical potential of S is at most its element's, and wherever it is lower, the vacancy costs less by as much.", "Only the neutral defect was calculated, though in a crystal with a gap a charged one may cost less.", "An element's sites are numbered in the order in which the structure lists them.", "The remaining notes are on the crystal's structure and ground state.", "r²SCAN puts Cu's and Ag's filled d levels too high, so such a compound's gap is typically 0.6 to 1.1 eV too narrow, and can close."], "values": {"formation_energy_with_its_atom_put_in_its_element_eV": 0.61, "the_same_with_no_atom_moved_eV": 1.24, "element_as": "orthorhombic S₈ (space group Fddd)", "change_of_net_moment_muB": 0.0}, "structure": {"cell": {"a": 7.817, "b": 6.987, "c": 6.615}, "sites": [["Ag", "2a", 0, 0.1495, 0], ["Ag", "4b", 0.2327, 0.3096, 0.46], ["As", "2a", 0, 0.8143, 0.4792], ["S", "2a", 0, 0.1029, 0.6101], ["S", "2a", 0, 0.8132, 0.1485], ["S", "4b", 0.2294, 0.6592, 0.5839]], "relaxed_in": "r²SCAN", "starting_structure": "a measured one from the Crystallography Open Database"}, "ground_state": {"method": "r²SCAN", "program": "dft", "energy_above_hull_meV_per_atom": 0, "magnetic_order": "none"}, "notes_on_the_results": {"notes": ["Of the sites that DFT relaxed, the cheapest is S2.", "Relaxing moves the nearest atoms: 1 As by 0.25 Å inwards; 3 Ag by 0.52 Å outwards on average. The distances that shorten by 0.4 Å or more, to under 3.6 Å, are 2 Ag–Ag from 3.64 to 3.10 Å and 3 Ag–Ag from 3.69 to 3.26 Å.", "The crystal's gap in r²SCAN is 0.85 eV, and the vacancy leaves no level deep in it, and no free electrons or holes. Its filled levels lie in the valence band or near it, so any electrons that it frees lie that low, which doesn't rule out a deep donor.", "A learned potential (PET-OMat) gave DFT its first guesses, and found no other low minimum by pushing the atoms around this vacancy. From the undistorted crystal, DFT reached the same energy. Also relaxed: S1 from its first guess, at the same energy (its largest move is Ag's 0.84 Å and its shortest new contact is Ag–Ag at 3.11 Å); S3 from its first guess, 0.11 eV higher (its largest move is Ag's 0.79 Å and its shortest new contact is Ag–Ag at 3.06 Å); S1 from a pushed guess, 0.39 eV higher (its largest move is S's 2.12 Å and its shortest new contact is Ag–S at 2.54 Å); S3 from a pushed guess, 0.72 eV higher."]}, "run_times": {"this_property": ["The learned potential PET-OMat, relaxations of a supercell with a vacancy (63 atoms, 3 defect positions): 76 s on 16 vCPUs (AMD EPYC).", "r²SCAN relaxation in a fixed cell, 9 runs (2×2×2 k-mesh): from 50 s (63 atoms, 6 steps) to 1.8 min (63 atoms, 9 steps) on 16 vCPUs (AMD EPYC), summing to 11 min.", "r²SCAN single point, 22 runs (63 atoms): from 23 s (2×2×2 k-mesh) to 1.7 min (3×3×3 k-mesh) on 16 vCPUs (AMD EPYC), summing to 20 min.", "r²SCAN single point, 2 runs (16 atoms): 16 s (32 k-points) and 36 s (108 k-points) on 4 vCPUs (AMD EPYC).", "Together these used 8.6 vCPU-hours.", "Its runs, timed or not, include those on the perfect crystal, but not any shared ones behind its element's energy."]}}